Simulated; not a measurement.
{"formula": "Cs2AgAlCl6", "space_group": "P-3m1", "property": "spin–orbit splittings at the band edges", "method": {"name": "r²SCAN with spin–orbit coupling", "program": "dft", "known_error": "In our tests on 11 semiconductors with no atom heavier than tellurium, r²SCAN's split-off energies were typically 5% under the measured ones (in Carrier and Wei, arXiv:cond-mat/0403409), while its gaps are usually too narrow, and its spin splittings have had only one test against measurement (Sakano et al., arXiv:1205.3005)."}, "notes": ["The bands, and so the gap, were made self-consistent with spin–orbit coupling, with no atom moved.", "The crystal has an inversion, which with time reversal keeps every level twofold, so no band's spins are split.", "The remaining notes are on the crystal's structure and ground state.", "r²SCAN+rVV10 puts Cu's and Ag's filled d levels too high, so such a compound's gap is typically 1 to 2 eV too narrow, and can close."], "caution": "The crystal's structure or ground state is in some doubt; see the notes after the results.", "values": {"r²SCAN_gap_without_the_coupling_eV": 4.1, "r²SCAN_gap_with_the_coupling_eV": 4.07, "valence_top_at": "Γ", "conduction_bottom_at": "Γ", "valence_spin_splitting_meV": 0, "valence_spin_splitting_coefficient_α_eV_Å": 0, "conduction_spin_splitting_meV": 0, "conduction_spin_splitting_coefficient_α_eV_Å": 0}, "structure": {"cell": {"a": 7.08, "c": 6.44}, "sites": [["Cs", "2d", "1/3", "2/3", 0.2431], ["Ag", "1a", 0, 0, 0], ["Al", "1b", 0, 0, 0.5], ["Cl", "6i", 0.1578, 0.8422, 0.7073]], "relaxed_in": "r²SCAN+rVV10", "starting_structure": "a calculated one from the Alexandria database"}, "ground_state": {"method": "r²SCAN+rVV10", "program": "dft", "energy_above_hull_meV_per_atom": 20, "magnetic_order": "none"}, "notes_on_the_results": {"notes": ["Without the coupling, neither edge is a threefold level that lies clear of the other bands, so no split-off energy is given.", "The remaining notes are on the crystal's structure and ground state.", "Another structure of this formula, one from the Materials Project in space group Fm-3m, lies 16 meV per atom below the crystal."]}, "run_times": {"this_property": ["r²SCAN single point, 2 runs (10 atoms): 10 s (48 k-points) and 15 s (162 k-points) on 4 vCPUs (Intel Xeon).", "r²SCAN single point with band energies, 2 runs (10 atoms, 48 k-points): 12 s (bands at 8 k-points) and 26 s (bands at 39 k-points) on 4 vCPUs (Intel Xeon).", "r²SCAN+SOC single point with band energies (10 atoms, 48 k-points, with a search for the band edges over many further k-points): 11 s on 16 vCPUs (Intel Xeon).", "Together these used 7.1 vCPU-minutes."]}}